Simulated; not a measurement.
{"formula": "K4Sr2SiP4", "space_group": "Cc", "property": "electric field gradients and quadrupole couplings", "method": {"name": "r²SCAN+rVV10", "program": "dft", "known_error": "In our tests on 74 crystals, 83 quadrupole couplings of various elements lay typically 10% from the measured ones, and within 25% four times in five, though small ones can be far off."}, "notes": ["The gradients are for atoms at rest. Vzz is the tensor's principal value of largest size. A coupling is the size of eQVzz/h, for the isotope's tabulated quadrupole moment Q (Stone, IAEA, INDC(NDS)-0833, 2021). A site's number counts its element's sites in the structure's order."], "caution": "Some of these results are doubtful; see the notes after them.", "structure": {"cell": {"a": 9.936, "b": 16.961, "c": 7.436, "beta": 93.21}, "sites": [["K", "4a", 0, 0.0703, 0], ["K", "4a", 0.0806, 0.2369, 0.7204], ["K", "4a", 0.0968, 0.4283, 0.5601], ["K", "4a", 0.3001, 0.3553, 0.0248], ["Sr", "4a", 0.0064, 0.2632, 0.2217], ["Sr", "4a", 0.2929, 0.0245, 0.7185], ["Si", "4a", 0.2971, 0.1648, 0.332], ["P", "4a", 0.1047, 0.0994, 0.4122], ["P", "4a", 0.2918, 0.2923, 0.43], ["P", "4a", 0.3005, 0.1589, 0.0204], ["P", "4a", 0.4832, 0.0984, 0.4566]], "relaxed_in": "r²SCAN+rVV10", "starting_structure": "a guess, made by putting other elements into another crystal's structure, and relaxing or resizing it with learned potentials"}, "values": {"sites": {"K1": {"Vzz_1e21_V_per_m2": -2.91, "asymmetry": 1.0, "isotope": "39K", "quadrupole_coupling_size_MHz": 4.24, "highest_NQR_line_MHz": 2.44}, "K2": {"Vzz_1e21_V_per_m2": -2.36, "asymmetry": 0.48, "Vzz_axis": "at 32° to its shortest bond (to P)", "isotope": "39K", "quadrupole_coupling_size_MHz": 3.43, "highest_NQR_line_MHz": 1.78}, "K3": {"Vzz_1e21_V_per_m2": 2.3, "asymmetry": 0.88, "Vzz_axis": "at 85° to its shortest bond (to P)", "isotope": "39K", "quadrupole_coupling_size_MHz": 3.36, "highest_NQR_line_MHz": 1.88}, "K4": {"Vzz_1e21_V_per_m2": 2.31, "asymmetry": 0.73, "Vzz_axis": "at 84° to its shortest bond (to P)", "isotope": "39K", "quadrupole_coupling_size_MHz": 3.36, "highest_NQR_line_MHz": 1.82}, "Sr1": {"Vzz_1e21_V_per_m2": 7.04, "asymmetry": 0.8, "isotope": "87Sr", "quadrupole_coupling_size_MHz": 51.9, "highest_NQR_line_MHz": 8.19}, "Sr2": {"Vzz_1e21_V_per_m2": -5.12, "asymmetry": 0.38, "isotope": "87Sr", "quadrupole_coupling_size_MHz": 37.7, "highest_NQR_line_MHz": 6.21}, "Si": {"Vzz_1e21_V_per_m2": -0.84, "asymmetry": 0.53}, "P1": {"Vzz_1e21_V_per_m2": 6.48, "asymmetry": 0.11}, "P2": {"Vzz_1e21_V_per_m2": 6.75, "asymmetry": 0.26}, "P3": {"Vzz_1e21_V_per_m2": 5.52, "asymmetry": 0.11}, "P4": {"Vzz_1e21_V_per_m2": 6.62, "asymmetry": 0.15}}}, "ground_state": {"method": "r²SCAN+rVV10", "program": "dft", "energy_above_hull_meV_per_atom": 0, "magnetic_order": "none"}, "notes_on_the_results": {"notes": ["Where the asymmetry is near 1, Vzz's sign and axis say little.", "The remaining notes are on the crystal's structure and ground state.", "At its size, the gap in r²SCAN+rVV10 is typically 20 to 40% too narrow, by our tests, and can be under half the real one."]}, "run_times": {"this_property": ["r²SCAN+rVV10 single point with electric field gradients (22 atoms, 72 k-points): 14 s on 16 vCPUs (AMD EPYC)."]}}